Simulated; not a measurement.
{"formula": "CeIrAl", "space_group": "Pnma", "property": "altermagnetism and spin splitting", "method": {"name": "r²SCAN", "program": "dft", "known_error": "Its classing of a given order agreed with a second analysis for all 137 antiferromagnets in our tests, so it is as sure as the calculated order and structure."}, "notes": ["The values leave out spin–orbit coupling.", "The remaining notes are on the crystal's structure and ground state.", "r²SCAN leaves the 4f electron of trivalent Ce at the Fermi level, which can make an insulator a metal. A partly filled 4f shell has several states in r²SCAN, and a calculation can end in one that is up to 0.1 eV per atom above the lowest."], "caution": "The crystal's structure or ground state is in some doubt; see the notes after the results.", "structure": {"cell": {"a": 6.883, "b": 4.33, "c": 7.929}, "sites": [["Ce", "4c", 0.0379, 0.25, 0.1805], ["Ir", "4c", 0.2624, 0.25, 0.8818], ["Al", "4c", 0.1329, 0.25, 0.5607]], "relaxed_in": "r²SCAN", "starting_structure": "a calculated one from the Materials Project"}, "values": {"is_altermagnet": false, "largest_spin_moment_within_a_sphere_μB": 0.56}, "ground_state": {"method": "r²SCAN", "program": "dft", "energy_above_hull_meV_per_atom": 0, "magnetic_order": "antiferromagnetic", "kind_of_order_is_decided_in_this_method": false}, "notes_on_the_results": {"notes": ["In the calculated order, spins are parallel out to 4.33 Å, and opposed in all of the Ce–Ce pairs at 5.53 Å and in all at 6.88 Å. The real crystal's pattern can be another.", "It isn't an altermagnet, since a translation takes one spin's atoms to the other's, which makes the two spins' bands the same at every k-point. None of the orders that were searched is one.", "The remaining notes are on the crystal's structure and ground state.", "The magnetic order is undecided, since the lowest states are too close to rank with confidence. DFT often gives a metal weak moments that the real one lacks, so this one's may not be real.", "In its magnetic order, a distortion shifts atoms by up to 0.03 Å, which is averaged out in the structure that is given."]}}